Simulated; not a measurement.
{"series": "The ions of TiCl2(NMe2)ₙ, in the gas", "what_changes": "the number of NMe2 ligands, n", "about": "These values are gathered from the members' own records, and the series may have further members that aren't given here. A pair of members is compared in the methods that have both. The methods disagree on it if two put it in opposite orders, each by more than any stated margin, and it's otherwise too close to tell if one is within that margin. Signs are counted likewise. A percentage is null where the mean size is within the margin. Agreement between methods doesn't show that they're right.", "quantities": [{"quantity": "the vertical ionisation energy, in eV", "methods_and_checks": ["Single points in PySCF, in a triple-zeta basis with diffuse functions (quadruple zeta for CCSD(T)), on ωB97X-D3(BJ) structures, with a shared spin–orbit shift and, unless the value is vertical, zero-point energy. A member may never have been made. The check that follows covers only the members that are marked as within it. On 24 measured vertical ionisation energies of transition metals' compounds (d⁰ and d¹⁰ halides and oxides, metallocenes and two carbonyls), ωB97M-V is off by a mean of 0.22 eV (2.3%), which passes the limit of 5% that was set beforehand, as do its trends."], "members": [{"member": "TiCl2(NMe2)", "note": "ωB97M-V is 0.38 eV from CCSD(T) for this value, so the main value is unsure. CCSD(T) is unsure, since its triples move it by 0.65 eV for this value.", "ωB97M-V": 7.96, "PBE0-D3(BJ)": 7.77, "r²SCAN-D4": 7.46, "B2GP-PLYP-D3(BJ)": 7.44, "CCSD(T)": 7.58}, {"member": "TiCl2(NMe2)2", "ωB97M-V": 8.64, "PBE0-D3(BJ)": 8.45, "r²SCAN-D4": 8.31, "B2GP-PLYP-D3(BJ)": 8.61}], "agreement": {"margin": 0.05, "all methods": {"on_each_member's_sign": {"agree": 2, "disagree": 0}, "on_each_pair's_order": {"agree": 1, "disagree": 0}}, "PBE0-D3(BJ) against ωB97M-V": {"on_each_member's_sign": {"agree": 2, "disagree": 0}, "on_each_pair's_order": {"agree": 1, "disagree": 0}, "mean_difference": -0.19, "mean_absolute_difference_as_percent_of_the_mean_size": 2.3, "mean_absolute_difference_in_changes_between_members_as_percent_of_their_mean_size": 0.0}, "r²SCAN-D4 against ωB97M-V": {"on_each_member's_sign": {"agree": 2, "disagree": 0}, "on_each_pair's_order": {"agree": 1, "disagree": 0}, "mean_difference": -0.415, "mean_absolute_difference_as_percent_of_the_mean_size": 5.0, "mean_absolute_difference_in_changes_between_members_as_percent_of_their_mean_size": 25.0}, "B2GP-PLYP-D3(BJ) against ωB97M-V": {"on_each_member's_sign": {"agree": 2, "disagree": 0}, "on_each_pair's_order": {"agree": 1, "disagree": 0}, "mean_difference": -0.275, "mean_absolute_difference_as_percent_of_the_mean_size": 3.3, "mean_absolute_difference_in_changes_between_members_as_percent_of_their_mean_size": 72.1}}}, {"quantity": "the adiabatic ionisation energy, in eV", "methods_and_checks": ["Single points in PySCF, in a triple-zeta basis with diffuse functions (quadruple zeta for CCSD(T)), on ωB97X-D3(BJ) structures, with a shared spin–orbit shift and, unless the value is vertical, zero-point energy. A member may never have been made. Each ion has the lowest form that any start reached. Other isomers weren't searched for, and may lie lower. The check that follows covers only the members that are marked as within it. On 23 measured adiabatic ionisation energies of transition metals' compounds (small oxides, carbonyls, Cp compounds and three monofluorides), ωB97M-V is off by a mean of 0.22 eV (2.9%), which passes the limit of 5% that was set beforehand, as do its trends."], "members": [{"member": "TiCl2(NMe2)", "ωB97M-V": 7.77, "PBE0-D3(BJ)": 7.61, "r²SCAN-D4": 7.37, "B2GP-PLYP-D3(BJ)": 7.35, "CCSD(T)": 7.48}, {"member": "TiCl2(NMe2)2", "note": "In the reference determinant of B2GP-PLYP-D3(BJ), TiCl2(NMe2)2⁺ is a mixture of spins (⟨S²⟩ is 1.12, against 0.75 for a pure doublet), which makes B2GP-PLYP-D3(BJ) less sure.", "ωB97M-V": 7.91, "PBE0-D3(BJ)": 7.69, "r²SCAN-D4": 7.56, "B2GP-PLYP-D3(BJ)": 8.22}], "agreement": {"margin": 0.05, "all methods": {"on_each_member's_sign": {"agree": 2, "disagree": 0}, "on_each_pair's_order": {"agree": 1, "disagree": 0}}, "PBE0-D3(BJ) against ωB97M-V": {"on_each_member's_sign": {"agree": 2, "disagree": 0}, "on_each_pair's_order": {"agree": 1, "disagree": 0}, "mean_difference": -0.19, "mean_absolute_difference_as_percent_of_the_mean_size": 2.4, "mean_absolute_difference_in_changes_between_members_as_percent_of_their_mean_size": 42.9}, "r²SCAN-D4 against ωB97M-V": {"on_each_member's_sign": {"agree": 2, "disagree": 0}, "on_each_pair's_order": {"agree": 1, "disagree": 0}, "mean_difference": -0.375, "mean_absolute_difference_as_percent_of_the_mean_size": 4.8, "mean_absolute_difference_in_changes_between_members_as_percent_of_their_mean_size": 35.7}, "B2GP-PLYP-D3(BJ) against ωB97M-V": {"on_each_member's_sign": {"agree": 2, "disagree": 0}, "on_each_pair's_order": {"agree": 1, "disagree": 0}, "mean_difference": -0.055, "mean_absolute_difference_as_percent_of_the_mean_size": 4.7, "mean_absolute_difference_in_changes_between_members_as_percent_of_their_mean_size": 521.4}}}, {"quantity": "the adiabatic electron affinity, in eV", "methods_and_checks": ["Single points in PySCF, in a triple-zeta basis with diffuse functions (quadruple zeta for CCSD(T)), on ωB97X-D3(BJ) structures, with a shared spin–orbit shift and, unless the value is vertical, zero-point energy. A member may never have been made. Each ion has the lowest form that any start reached. Other isomers weren't searched for, and may lie lower. The check that follows covers only the members that are marked as within it. On 36 measured adiabatic electron affinities of transition metals' compounds (mostly oxides and carbonyls, with only two halides), ωB97M-V is off by a mean of 0.20 eV (9.8%), which passes the limit of 12% that was set beforehand, as do its trends."], "members": [{"member": "TiCl2(NMe2)", "ωB97M-V": 1.25, "PBE0-D3(BJ)": 1.15, "r²SCAN-D4": 0.99, "B2GP-PLYP-D3(BJ)": 1.06, "CCSD(T)": 1.05}, {"member": "TiCl2(NMe2)2", "ωB97M-V": 1.64, "PBE0-D3(BJ)": 1.43, "r²SCAN-D4": 1.13, "B2GP-PLYP-D3(BJ)": 1.17}], "agreement": {"margin": 0.05, "all methods": {"on_each_member's_sign": {"agree": 2, "disagree": 0}, "on_each_pair's_order": {"agree": 1, "disagree": 0}}, "PBE0-D3(BJ) against ωB97M-V": {"on_each_member's_sign": {"agree": 2, "disagree": 0}, "on_each_pair's_order": {"agree": 1, "disagree": 0}, "mean_difference": -0.155, "mean_absolute_difference_as_percent_of_the_mean_size": 10.7, "mean_absolute_difference_in_changes_between_members_as_percent_of_their_mean_size": 28.2}, "r²SCAN-D4 against ωB97M-V": {"on_each_member's_sign": {"agree": 2, "disagree": 0}, "on_each_pair's_order": {"agree": 1, "disagree": 0}, "mean_difference": -0.385, "mean_absolute_difference_as_percent_of_the_mean_size": 26.6, "mean_absolute_difference_in_changes_between_members_as_percent_of_their_mean_size": 64.1}, "B2GP-PLYP-D3(BJ) against ωB97M-V": {"on_each_member's_sign": {"agree": 2, "disagree": 0}, "on_each_pair's_order": {"agree": 1, "disagree": 0}, "mean_difference": -0.33, "mean_absolute_difference_as_percent_of_the_mean_size": 22.8, "mean_absolute_difference_in_changes_between_members_as_percent_of_their_mean_size": 71.8}}}, {"quantity": "the peak of the total cross section for ionisation by electrons, in Å²", "methods_and_checks": ["The binary-encounter-Bethe (BEB) model, on PySCF's Hartree–Fock orbitals with its threshold moved to DFT's ionisation energy, or on G₀W₀'s levels from ωB97X-D3(BJ). Both have core potentials beyond Ne. On 1 measured peak cross section of a transition metal's compound, BEB on Hartree–Fock's levels is off by 0.30 Å² (2.0%), but that is too few to judge."], "members": [{"member": "TiCl2(NMe2)", "BEB on Hartree–Fock's levels": 16.7, "BEB on G₀W₀'s levels": 18.9}, {"member": "TiCl2(NMe2)2", "BEB on Hartree–Fock's levels": 24.1, "BEB on G₀W₀'s levels": 27.7}], "agreement": {"BEB on G₀W₀'s levels against BEB on Hartree–Fock's levels": {"on_each_member's_sign": {"agree": 2, "disagree": 0}, "on_each_pair's_order": {"agree": 1, "disagree": 0}, "mean_difference": 2.9, "mean_absolute_difference_as_percent_of_the_mean_size": 14.2, "mean_absolute_difference_in_changes_between_members_as_percent_of_their_mean_size": 18.9}}}, {"quantity": "the mean static electronic polarisability, in Å³", "methods_and_checks": ["ωB97M-V without its VV10 term, in PySCF, with all electrons in x2c-TZVPPall and diffuse functions. The polarisability is the electronic part alone, from the dipole in small static fields. The check that follows covers only the members that are marked as within it. On 16 measured polarisabilities (of hydrides, halides, three metallocenes and OsO4), ωB97M-V is off by a mean of 0.31 Å³ (3.6%), which passes the limit of 6% that was set beforehand, as do its trends."], "members": [{"member": "TiCl2(NMe2)", "ωB97M-V": 14.9}, {"member": "TiCl2(NMe2)2", "ωB97M-V": 20.6}]}]}